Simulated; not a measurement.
{"formula": "DyNiSb", "space_group": "F-43m", "property": "the gap and the moments in a hybrid functional", "method": {"name": "a hybrid functional, starting from the crystal as relaxed in r²SCAN", "program": "dft", "settings": {"hybrid": "r2SCANh"}, "run_in": "r²SCANh", "as_run": ["The DFT code calculated the crystal as relaxed in r²SCAN, with no atom moved, in r²SCANh, which has 10% exact exchange at every range, with the rest of exchange and correlation from r²SCAN."], "in_general": "Bands and any moments are made self-consistent in the hybrid from the ground state's magnetic order, with atoms held and without spin–orbit coupling. The less a crystal screens, the more exact exchange it needs. In our tests against 125 nonmagnetic solids' measured gaps, HSE06 was mostly nearer where PBE0 gave under 5 eV, which averaged 0.5 too wide. PBE0 was nearer above. Beyond 6.5 eV both fell short. The DFT code gives the levels and the moments, and our own scripts find the band edges among them.", "caveats": ["The 4f electrons of Dy are held in the core, so these bands lack their levels, some of which may really lie inside a gap.", "Our PAW files hold the 4f electrons of Dy in the core, as those of a trivalent ion, so its 4f moments and levels are left out unless a method treats that shell by name."]}, "notes": ["The DFT code calculated the crystal as relaxed in r²SCAN, with no atom moved, in r²SCANh, which has 10% exact exchange at every range, with the rest of exchange and correlation from r²SCAN.", "The 4f electrons of Dy are held in the core, so these bands lack their levels, some of which may really lie inside a gap."], "values": {"band_gap_by_r²SCANh_in_eV": 0.69}, "structure": {"cell": {"a": 6.309}, "sites": [["Dy", "4a", 0, 0, 0], ["Ni", "4c", 0.25, 0.25, 0.25], ["Sb", "4b", 0.5, 0.5, 0.5]], "relaxed_in": "r²SCAN", "starting_structure": "a measured one from the Crystallography Open Database"}, "notes_on_the_results": {"notes": ["Band gap (r²SCANh): 0.69 eV, indirect, from Γ to X. The least direct gap is 1.66 eV, at a point near k = (0.17, 0.06, 0). r²SCAN's own gap is 0.42 eV, and its least direct gap is 1.33 eV. Here k is in the reciprocal axes of the conventional cell."]}, "run_times": {"this_calculation": ["r²SCANh single point (3 atoms, 6×6×6 k-mesh): 15 s on 16 vCPUs (Intel Xeon).", "r²SCANh single point with band energies (3 atoms, 6×6×6 k-mesh, bands at 1 k-point): 15 s on 16 vCPUs (AMD EPYC).", "Together these used 8.0 vCPU-minutes."]}}